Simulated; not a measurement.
{"formula": "CaPd9Sb2", "space_group": "P4/mmm", "property": "relaxed structure and formation energy", "method": {"name": "r²SCAN", "program": "dft", "known_error": "On alloys and other crystals with few anions or none in our tests, it missed measured formation enthalpies by 0.05 eV per atom and volumes by 1.5% on average. Its competing phases and elements may have used any of our builds. Put on one zero, their energies agreed within 0.13 meV per atom in nine of ten, but about one magnetic run in fifty ended in another state."}, "notes": ["A learned potential took the relaxation's first steps, and DFT finished it. No distortion of lower symmetry was looked for, except any that an order of spins or orbitals brings, so the crystal may be unstable against one.", "The values with spin–orbit coupling rest on a further run, with no atom moved. All the others leave it out.", "The hull is built from a list of measured and predicted phases of these elements, in the same method. Most of those were relaxed by a learned potential and then loosely by DFT, which in a few left the potential's cell as it was.", "In our tests the cohesive energies of 22 transition metals missed by 0.4 eV per atom on average, and a compound carries its elements' errors in proportion.", "The states at the Fermi level are averaged over about 0.1 eV.", "A label such as Pd1 counts that element's sites, in the structure's order.", "The formation energy is relative to fcc Ca, fcc Pd (ferromagnetic in r²SCAN, unlike the real metal; the moments lower that metal by about 10 meV per Pd atom) and rhombohedral Sb.", "Our list of phases has no other structure of this formula, so none was compared."], "values": {"formation_energy_eV_per_atom": -0.441, "energy_above_hull_meV_per_atom": 39, "cohesive_energy_eV_per_atom": 4.11, "band_gap_eV": 0.0, "states_at_fermi_level_per_eV_per_atom": 0.29, "unenhanced_sommerfeld_coefficient_mJ_per_K2_per_mol_of_atoms": 0.68, "density_g_per_cm3": 10.41, "volume_Å3_per_atom": 16.5, "magnetic_order": "none", "formation_energy_with_spin_orbit_eV_per_atom": -0.434, "band_gap_with_spin_orbit_eV": 0.0, "states_at_fermi_level_with_spin_orbit_per_eV_per_atom": 0.29, "dimensions_of_bonding": 3, "is_polar": false, "nearest_neighbours_Å": {"Pd–Sb": 2.75, "Pd–Pd": 2.8, "Ca–Pd": 2.86}, "neighbours": {"Ca": "12 Pd (4 at 2.86 and 8 at 2.93 Å) [cuboctahedron]", "Pd1": "4 Ca at 2.86 Å and 8 Pd at 2.93 Å [cuboctahedron]", "Pd2": "8 Pd (4 at 2.80 and 4 at 2.86 Å) and 4 Sb at 2.89 Å [cuboctahedron]", "Pd3": "8 Pd (4 at 2.80 and 4 at 2.84 Å) and 4 Sb at 2.86 Å [cuboctahedron]", "Pd4": "2 Sb at 2.75 Å, 8 Pd (2 at 2.84, 4 at 2.86 and 2 at 2.93 Å) and 2 Ca at 2.93 Å", "Sb": "12 Pd (4 at 2.75, 4 at 2.86 and 4 at 2.89 Å) [cuboctahedron]"}, "shortest_distances_of_other_pairs_Å": {"Ca–Sb": 3.99}, "lowest_mixture_of_other_formulas": [{"formula": "Pd5Sb", "space_group": "C2/m", "share_of_atoms": 0.5, "formation_energy_eV_per_atom": -0.315, "structure_is_by_analogy": true}, {"formula": "Ca2Pd9Sb3", "space_group": "Cmcm", "share_of_atoms": 0.389, "formation_energy_eV_per_atom": -0.666, "structure_is_by_analogy": true}, {"formula": "CaPd3", "space_group": "R-3m", "share_of_atoms": 0.111, "formation_energy_eV_per_atom": -0.571, "structure_is_by_analogy": true}], "energy_above_that_mixture_meV_per_atom": 39}, "structure": {"cell": {"a": 4.046, "c": 12.092}, "sites": [["Ca", "1a", 0, 0, 0], ["Pd", "1c", 0.5, 0.5, 0], ["Pd", "2e", 0, 0.5, 0.5], ["Pd", "2h", 0.5, 0.5, 0.3399], ["Pd", "4i", 0, 0.5, 0.1755], ["Sb", "2g", 0, 0, 0.3298]], "relaxed_in": "r²SCAN", "before_relaxation": {"source": "a calculated one from the Alexandria database", "space_group": "P4/mmm", "cell": {"a": 4.075, "c": 12.22}, "sites": [["Ca", "1a", 0, 0, 0], ["Pd", "1c", 0.5, 0.5, 0], ["Pd", "2e", 0, 0.5, 0.5], ["Pd", "2h", 0.5, 0.5, 0.3399], ["Pd", "4i", 0, 0.5, 0.1756], ["Sb", "2g", 0, 0, 0.3302]]}}, "notes_on_the_results": {"notes": ["The relaxed crystal is itself among the listed phases, one from Alexandria.", "No lower state came from starting with parallel spins."]}, "run_times": {"relaxation_and_ground_state": ["The learned potential PET-MAD, first guess at the structure, which DFT may not use (12 atoms): 11 s on 4 vCPUs (AMD EPYC).", "r²SCAN single point, 5 runs (12 atoms): from 11 s (144 k-points, light settings) to 24 s (432 k-points) on 4 vCPUs (AMD EPYC), summing to 79 s.", "r²SCAN relaxation (12 atoms, 243 k-points, 5 steps): 12 s on 16 vCPUs (Intel Xeon).", "r²SCAN single point with band energies (12 atoms, 256 k-points, bands at 115 k-points): 13 s on 16 vCPUs (AMD EPYC).", "r²SCAN single point with density of states (12 atoms, 147 k-points, 1,176-point k-mesh for the density of states): 11 s on 16 vCPUs (Intel Xeon).", "r²SCAN+SOC single point with density of states (12 atoms, 147 k-points, 1,176-point k-mesh for the density of states): 40 s on 16 vCPUs (Intel Xeon).", "Together these used 26 vCPU-minutes."]}}